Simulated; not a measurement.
{"formula": "In(SeO3)(OH)", "space_group": "P-1", "property": "point defect", "of": {"defect": "O vacancy", "site": ["O", "2i", 0.1432, 0.1565, 0.7074]}, "method": {"name": "r²SCAN supercell at one k-point, searched from several starting structures in PBEsol, corrected for its size, and set against HSE06's band edges", "program": "VASP 6.6.1, with our DFT code for the band edges and the permittivity, and pydefect 0.10.1 for the correction", "known_error": "Seven anion vacancies' levels were 0.6 eV from measured ones on average; formation energies were 0.5 eV off for Schottky and Frenkel pairs, nearly all in halides, and a like calculation of neutral oxygen vacancies was 0.8 eV off."}, "notes": ["The remaining notes are on the crystal's structure and ground state.", "The gap in r²SCAN is typically 20 to 30% too narrow, by our tests."], "caution": "Some of these results are doubtful; see the notes after them.", "structure": {"cell": {"a": 5.686, "b": 8.051, "c": 8.171, "alpha": 87.96, "beta": 79.69, "gamma": 83.1}, "sites": [["In", "2i", 0.1075, 0.0211, 0.1857], ["In", "2i", 0.308, 0.6853, 0.4862], ["H", "2i", 0.1564, 0.2393, 0.3918], ["H", "2i", 0.4873, 0.0792, 0.6972], ["Se", "2i", 0.102, 0.3596, 0.765], ["Se", "2i", 0.4285, 0.7297, 0.8817], ["O", "2i", 0.0082, 0.2146, 0.3598], ["O", "2i", 0.1432, 0.1565, 0.7074], ["O", "2i", 0.151, 0.5647, 0.3056], ["O", "2i", 0.1677, 0.8656, 0.959], ["O", "2i", 0.3269, 0.4367, 0.615], ["O", "2i", 0.3549, 0.8826, 0.3148], ["O", "2i", 0.36, 0.1806, 0.0469], ["O", "2i", 0.4737, 0.7852, 0.678]], "relaxed_in": "r²SCAN", "starting_structure": "a calculated one from the Materials Project"}, "values": {"host_band_gap_eV": 5.17, "stable_charges": [2, 1, 0], "further_charges_may_be_stable": true, "transition_levels": [{"charges": "+2/+1", "above_valence_band_eV": 1.23, "below_conduction_band_eV": 3.94}, {"charges": "+1/0", "above_valence_band_eV": 2.42, "below_conduction_band_eV": 2.75}], "formation_energy_with_fermi_level_at_valence_band_top_eV": {"+2": -2.17, "+1": -0.94, "0": 1.48}, "formation_energy_with_fermi_level_in_mid_gap_eV": 1.48, "growth_for_these_energies": {"favours_the_defect": "most", "chemical_potentials_from_elements_at_0_K_eV": {"O": -1.27}, "in_equilibrium_with": ["elemental Se", "solid InO(OH) from the Materials Project"]}, "opposite_growth": {"chemical_potentials_from_elements_at_0_K_eV": {"O": -1.1}, "in_equilibrium_with": ["O₂ gas at 1000 K and 1 bar"], "adds_to_formation_energy_eV": 0.17}, "unpaired_electrons": {"+2": 0, "+1": 1, "0": 0}, "capture_of_a_carrier": {"charge_before": 1, "captures": "electron", "zero_phonon_line_eV": 2.75, "relaxation_energy_eV": 0.98, "mean_phonon_energy_meV": 72, "huang_rhys_factor": null, "classical_barrier_to_nonradiative_capture_eV": 0.81, "emission_peak_if_radiative_eV": 1.78, "emission_width_at_300_K_eV": 0.67}}, "ground_state": {"method": "r²SCAN", "program": "our DFT code", "energy_above_hull_meV_per_atom": 0, "magnetic_order": "none"}, "notes_on_the_results": {"notes": ["Charges from +2 to −2 were calculated, in a supercell of 84 atoms whose images lie 10.4 Å apart. There, at one mean-value k-point, away from Γ, VASP relaxed 16 defect structures with PBEsol, and then, with r²SCAN, the best at each charge that the defect held. A relaxation stops, often at its first step in the second functional, once it is predicted to gain under 4 meV more in the first or 8 meV in the second, and that gain is counted. One that runs out of steps may have up to 50 meV left. The size correction (after Kumagai and Oba) uses a static permittivity of 6.8 to 9.3 by axis. Of three sites it is on the one that is lowest at a charge of +2, by 0.11 and 0.13 eV in PBEsol. Its other charges were started only there, and on another site its levels may differ. Of the eight sites that O has, only three were calculated.", "Aligned by the mean electrostatic potential, HSE06's valence-band top lies 0.61 eV below r²SCAN's, and its conduction-band bottom 0.30 eV above r²SCAN's, whose gap is 4.26 eV with the supercell's settings. Unless it is said below, a deep level stays put while those edges move, so its depth changes by that edge's shift.", "At a charge of +2, one Se atom nearby moves 1.2 Å away from the site, and then has 3 O at 1.64 to 1.93 Å. At a charge of +1, with one unpaired electron and 76% of the atoms' spin on one Se and one O, its nearest Se (at first 1.70 Å away) moves about 0.05 Å inwards, and its nearest H (at first 1.97 Å away) moves about 0.5 Å outwards. At a charge of 0, its nearest Se (at first 1.70 Å away) moves about 0.1 Å inwards, and its nearest H (at first 1.97 Å away) moves about 0.45 Å outwards. At a charge of −2, its nearest Se (at first 1.70 Å away) moves about 0.55 Å inwards, and its nearest H (at first 1.97 Å away) moves about 0.45 Å outwards.", "At a charge of +1 the defect can capture an electron from the conduction-band bottom, which frees 2.75 eV. The atoms then move, by 6.9 amu^½ Å in mass-weighted distance, and give 0.98 eV to phonons, so the emission peaks at 1.78 eV. Of that relaxation, 0.34 eV is the correction for the cell's size, mostly for the ions' polarisation beyond it. The motion and its forces are only those within the cell. By the forces that set off that motion, the phonons' mean energy is 72 meV, and so the Huang–Rhys factor is 13. That makes the band 0.63 eV wide at half its height in the cold, and 0.67 eV at 300 K. The two states' parabolas cross 0.81 eV up, which is the classical barrier to capture without light. Any error in HSE06's gap passes into these energies. Stiff modes rule the phonons' mean energy, and far softer ones the atoms' motion, so that Huang–Rhys factor can't be trusted. The electron is taken from its band's edge, though by this method it first traps itself in this crystal, by 1.24 eV, which would lower the zero-phonon line by as much. In our tests in GaN, this method's emission peaks were 0.15 to 0.9 eV too low.", "At a charge of −2, but for the move of the conduction-band bottom to HSE06's, electrons are bound hardly more deeply than in the perfect crystal, if at all, and may lie on the host. So that charge isn't counted. Whether a charge more negative than 0 is stable isn't known, since that turns on an energy that this method can't give.", "These numbers aren't settled, and are only for information. With the Fermi level at the valence-band top, the formation energy came out at 5.68 eV at a charge of −1 and 9.78 eV at −2. Counted from the valence-band top, the runs put the level (0/−2) at 4.15 eV.", "H₂ and O₂ are taken as no richer than at 1000 K and 1 bar, and all else is at 0 K. With the Fermi level less than 1.08 eV above the valence-band top its energy is below zero, so it would form until it had pushed the Fermi level back.", "Only the nearest neighbours are listed, so longer bonds may be left out. HSE06 often makes so wide a gap too narrow, by a few tenths of an eV or, in the widest, by over 2 eV, so levels may lie further from one edge or both than is given, and one just inside the true gap may be missed. The edges' error also passes into the formation energies of charged states, and of those with a shallow or localised carrier.", "The remaining notes are on the crystal's structure and ground state.", "Learned potentials relaxed some other structures of this formula and put them higher, and DFT didn't calculate them, so one may still be lower."]}, "run_times": {"this_property": ["Our DFT code, r²SCAN single point (28 atoms, 32 k-points): 9 s on 16 vCPUs (AMD EPYC).", "Our DFT code, HSE06 single point (28 atoms, 18 k-points): 1.7 min on 16 vCPUs (AMD EPYC).", "Our DFT code, r²SCAN single point with band energies (28 atoms, 60 k-points, bands at 4 k-points): 10 s on 16 vCPUs (AMD EPYC).", "Our DFT code, r²SCAN DFPT Γ-point phonons, permittivity and Born charges with their ground state (28 atoms, 32 k-points, further k-points of its own for the field's response): 90 s on 16 vCPUs (AMD EPYC).", "pydefect, finite-size charge corrections, 17 runs: 2 to 4 s each on 4 vCPUs, summing to 48 s.", "Its runs, timed or not, include those on the perfect crystal, and any on an element, but not those behind its hull of competing phases."]}}